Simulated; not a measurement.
{"material": "amorphous Sn₄₃Ga₃₇Al₁₃Zn₇ oxide", "nominal_atomic_percent": {"Al": 4.85, "Ga": 13.81, "O": 62.69, "Sn": 16.04, "Zn": 2.61}, "how_its_cells_were_made": "The learned potential PET-MAD-S 1.6 cooled 6 melts of about 100 atoms (starting temperature 3300 to 3600 K) at 72 to 80 K/ps, with its pressure corrected to DFT's, to 45% of their starting temperature, and then to 300 K in a few ps. VASP, in r²SCAN+rVV10 without spin, then relaxed each glass's atoms and volume at 0 K. Springs kept the hot anions from pairing. So fast a quench leaves more disorder than a real glass has, and the composition may really crystallise or unmix.", "cell": "Number 3 of 6. One cell's values scatter about the glass's.", "atoms_in_the_cell": {"Al": 5, "Ga": 13, "O": 62, "Sn": 16, "Zn": 3}, "structure": {"method": "A learned potential's quench, last relaxed in r²SCAN+rVV10 by our DFT code.", "cubic_cell_side_angstrom": 10.572, "positions_angstrom": {"Al": [[9.06, 1.04, 5.56], [8.11, 8.47, 2.17], [2.61, 2.95, 9.43], [0.63, 2.91, 6.88], [8.31, 0.19, 0.21]], "Ga": [[0.2, 4.52, 9.42], [0.35, 8.31, 10.28], [8.8, 4.53, 6.26], [5.92, 5.94, 2.05], [2.96, 8.08, 7.86], [4.11, 2.79, 1.97], [0.51, 10.11, 3.0], [5.88, 0.7, 9.33], [9.08, 3.82, 3.16], [10.25, 6.77, 3.65], [8.72, 7.89, 5.6], [3.11, 10.37, 0.52], [7.16, 1.22, 2.55]], "O": [[1.64, 3.98, 5.87], [4.72, 10.09, 10.22], [8.03, 10.2, 1.89], [2.11, 6.66, 6.82], [0.74, 3.44, 0.48], [9.76, 5.41, 2.35], [0.72, 8.21, 2.9], [7.1, 4.99, 7.1], [3.67, 2.67, 8.05], [5.03, 5.27, 8.75], [7.97, 4.23, 4.54], [6.67, 7.67, 1.63], [3.73, 3.57, 0.26], [8.92, 7.86, 7.64], [6.74, 1.3, 0.52], [2.8, 3.57, 3.11], [5.4, 4.11, 2.65], [2.08, 10.18, 4.07], [1.11, 8.29, 8.53], [0.17, 3.11, 3.4], [4.49, 4.81, 5.8], [6.94, 7.29, 9.5], [4.18, 1.17, 5.16], [6.42, 2.62, 9.01], [5.33, 0.47, 7.56], [9.91, 9.95, 9.91], [6.15, 2.77, 6.0], [8.1, 2.78, 2.03], [1.36, 5.84, 3.76], [3.92, 9.13, 2.13], [3.07, 1.12, 1.89], [10.35, 6.49, 9.68], [7.03, 5.08, 0.79], [0.8, 2.71, 8.66], [4.38, 6.56, 1.24], [9.03, 1.71, 10.15], [5.54, 9.62, 4.44], [2.75, 9.68, 6.92], [1.92, 6.01, 1.13], [0.09, 0.56, 1.61], [2.29, 1.14, 9.95], [3.79, 7.53, 9.44], [7.87, 10.49, 6.44], [4.61, 7.54, 6.86], [8.9, 4.44, 9.84], [3.5, 7.14, 4.15], [1.59, 1.53, 6.11], [6.13, 6.21, 3.92], [10.19, 0.34, 7.14], [0.07, 8.35, 5.81], [7.4, 10.11, 9.37], [6.95, 7.69, 6.09], [9.25, 7.9, 0.9], [10.25, 4.89, 7.55], [8.73, 7.98, 3.73], [9.57, 6.16, 5.47], [7.62, 1.24, 4.39], [2.12, 4.75, 9.15], [5.37, 1.49, 2.82], [9.52, 2.73, 6.2], [10.18, 0.16, 4.51], [1.87, 8.89, 0.64]], "Sn": [[1.07, 10.11, 5.91], [2.66, 5.54, 5.29], [7.58, 3.14, 0.07], [5.36, 3.64, 7.64], [8.89, 9.81, 8.1], [6.1, 0.69, 5.72], [5.28, 7.72, 4.94], [8.43, 6.32, 10.52], [5.97, 4.22, 4.55], [0.17, 6.88, 7.38], [0.39, 1.45, 10.47], [6.21, 6.7, 7.79], [2.58, 7.61, 2.25], [1.16, 4.43, 2.21], [3.96, 0.11, 3.45], [3.52, 5.66, 10.21]], "Zn": [[3.42, 0.98, 7.04], [5.35, 8.29, 0.19], [1.79, 2.54, 4.45]]}}, "density": {"method": "The volume that VASP's r²SCAN+rVV10 gave after the learned potential's quench.", "known_error": "It was 4% from the measured density (root mean square) in 45 oxide glasses and dense films.", "g_per_cm3": 5.8}, "thermal_conductivity": {"method": "Calculated by the harmonic theory of Allen and Feldman, in r²SCAN+rVV10 without spin, by our plane-wave PAW DFT code. That relaxed the cell's atoms again at its volume, to 0.003 eV/Å, and found its force constants by perturbation theory, at 500 eV and Γ. They were interpolated to 4×4×4 wavevectors, with the long-ranged forces of the Born charges. A mode's diffusivity sums its couplings to the others by the heat flux, and we gave that sum's delta function a Gaussian's standard deviation of 1.2 meV, which is four spacings of the lower half of the modes. The modes have Bose–Einstein statistics, and the structure is frozen at every temperature. Anharmonicity, the long free paths of sound waves, any electrons' heat and a film's interfaces are left out.", "known_error": "It usually reads low, and it failed its check on films. For about 55 bulk oxide glasses at room temperature, it gave a median 0.8 of the measured value, and 0.65 to 1.1 for eight in ten. About a quarter of those were measured as diffusivities, which we multiplied by our own heat capacities. For 19 oxide and nitride films the median was 0.8 too, but that range was 0.5 to 1.6, and it predicted the changes between one laboratory's films no better than assuming none. In–Zn and In–Ga–Zn oxides read 0.45 to 0.75, and no oxide of Hf or Zr could be checked. Other temperatures are nearly unchecked, and the cold values can be much lower still, as Si₃N₄'s was at 100 K.", "at_300_k_w_per_m_k": 0.896, "along_x_y_and_z_at_300_k_w_per_m_k": [0.936, 0.891, 0.862], "by_temperature_w_per_m_k": {"100 K": 0.457, "150 K": 0.63, "200 K": 0.751, "250 K": 0.836, "300 K": 0.896, "400 K": 0.971, "500 K": 1.01, "600 K": 1.04}}, "dielectric_response": {"method": "Perturbation theory in r²SCAN+rVV10 by our DFT code, on a shifted 2×2×2 mesh, with the ions' part from the harmonic modes at Γ. One soft mode can dominate that part in a cell.", "known_error": "These weren't themselves checked against measurements. In 356 oxide cells both constants were a median 2% above those of a method in VASP, whose static constant erred by about 25% against measured oxides. That one was 1.6 to 1.8 times too high for five of nine films with much La or Zr, and only 0.4 to 0.6 of the four highest measured constants, those of Nb₂O₅, SrTa₂O₆, LaLuO₃ and a bismuth borate.", "electronic_dielectric_constant": 3.94, "static_dielectric_constant": 12.7, "mean_born_charges_e": {"Al": 2.98, "Ga": 3.12, "O": -2.03, "Sn": 3.99, "Zn": 2.26}}, "run_times": ["r²SCAN+rVV10 relaxation, perturbation theory with a field and Allen–Feldman sums in our DFT code (99 atoms): 633 s on 16 vCPUs (AMD EPYC)."]}